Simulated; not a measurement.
{"formula": "Tm2Te4SO14", "space_group": "P-1", "property": "relaxed structure and formation energy", "method": {"name": "r²SCAN", "program": "our DFT code", "known_error": "On compounds of trivalent lanthanides with 4f in the core in our tests, it missed measured volumes by 1.5% and five formation enthalpies by 0.1 eV per atom on average. Its competing phases and elements may have used any of our builds. Put on one zero, their energies agreed within 0.13 meV per atom in nine of ten, but about one magnetic run in fifty ended in another state."}, "notes": ["A learned potential took the relaxation's first steps, and DFT finished it. No distortion of lower symmetry was looked for, except any that an order of spins or orbitals brings, so the crystal may be unstable against one.", "The values with spin–orbit coupling rest on a further run, with no atom moved. All the others leave it out. In our tests on six compounds, our DFT code and VASP differed by 0.01 eV per atom on average in the coupling's effect on the formation energy.", "The hull is built from a list of measured and predicted phases of these elements, in the same method. Most of those were relaxed by a learned potential and then loosely by DFT, which in a few left the potential's cell as it was.", "A label such as Tm1 counts that element's sites, in the structure's order.", "Our list of phases has no other structure of this formula, so none was compared.", "Tm is calculated as trivalent, with its 4f electrons held in the core, so their moment and levels are left out. Its PAW file is pslibrary's, regenerated with an added f projector that was set by agreement with VASP.", "Holding 4f in the core leaves false steps in formation energy from one lanthanide to the next. In our tests against measurement, and relative to La₂O₃, the sesquioxides in plain r²SCAN are bound too weakly by 0.4 eV for each Pr, 0.25 for Nd and 0.1 for Sm, and too strongly by up to 0.1 for Tb to Er and 0.2 for Tm. Gd's and Lu's, with 4f in the valence, are 0.15 and 0.2 too weak on that scale. The steps are smaller in alloys. The energy above the hull mostly cancels these steps. A frozen 4f shell overstates the lanthanides' contraction. In our r²SCAN tests against measured cells, insulators' volumes were typically 2% too large with Pr or Nd and 1 to 2% too small with Dy to Tm, against 0.5% too large with Y, La or Lu. Tm's empty 4f level may really lie below the conduction band, and narrow the gap.", "The gap in r²SCAN is usually too narrow, unless a real 4f level lies inside it.", "Its values with spin–orbit coupling are our DFT code's without it, plus the changes that VASP finds in r²SCAN, since our DFT code can't add it with our PAW files that hold 4f electrons in the core."], "structure": {"cell": {"a": 6.765, "b": 9.3, "c": 9.835, "alpha": 90.23, "beta": 72.81, "gamma": 89.02}, "sites": [["Tm", "2i", 0.1279, 0.1947, 0.4219], ["Tm", "2i", 0.25, 0.9804, 0.7181], ["Te", "2i", 0.1214, 0.2519, 0.0427], ["Te", "2i", 0.2679, 0.9003, 0.2136], ["Te", "2i", 0.4292, 0.6369, 0.8565], ["Te", "2i", 0.4445, 0.6964, 0.4589], ["S", "2i", 0.019, 0.4531, 0.7142], ["O", "2i", 0.0236, 0.9263, 0.3692], ["O", "2i", 0.0216, 0.3769, 0.5817], ["O", "2i", 0.0786, 0.4019, 0.2848], ["O", "2i", 0.0837, 0.1221, 0.1964], ["O", "2i", 0.0978, 0.6253, 0.1588], ["O", "2i", 0.1719, 0.1117, 0.9037], ["O", "2i", 0.2222, 0.8132, 0.5629], ["O", "2i", 0.2359, 0.4723, 0.7164], ["O", "2i", 0.2283, 0.7839, 0.8768], ["O", "2i", 0.3526, 0.1637, 0.5634], ["O", "2i", 0.398, 0.7357, 0.2774], ["O", "2i", 0.4102, 0.0309, 0.2939], ["O", "2i", 0.4224, 0.2524, 0.0426], ["O", "2i", 0.4305, 0.3194, 0.3317]], "relaxed_in": "r²SCAN", "before_relaxation": {"source": "a measured one from the Crystallography Open Database", "space_group": "P-1", "cell": {"a": 6.769, "b": 9.296, "c": 9.811, "alpha": 89.93, "beta": 72.5, "gamma": 88.38}, "sites": [["Tm", "2i", 0.1297, 0.1967, 0.421], ["Tm", "2i", 0.2552, 0.9766, 0.7181], ["Te", "2i", 0.1238, 0.2523, 0.0401], ["Te", "2i", 0.2662, 0.8988, 0.2124], ["Te", "2i", 0.43, 0.6353, 0.8595], ["Te", "2i", 0.4451, 0.6962, 0.4565], ["S", "2i", 0.0185, 0.4522, 0.7181], ["O", "2i", 0.0203, 0.9229, 0.3675], ["O", "2i", 0.0242, 0.3799, 0.5848], ["O", "2i", 0.0775, 0.4041, 0.2812], ["O", "2i", 0.0826, 0.1245, 0.1944], ["O", "2i", 0.1017, 0.6244, 0.1575], ["O", "2i", 0.1784, 0.1138, 0.9023], ["O", "2i", 0.2209, 0.8093, 0.5617], ["O", "2i", 0.2295, 0.4698, 0.7241], ["O", "2i", 0.2287, 0.7811, 0.8814], ["O", "2i", 0.3604, 0.1637, 0.5604], ["O", "2i", 0.3959, 0.733, 0.2783], ["O", "2i", 0.4047, 0.0297, 0.2912], ["O", "2i", 0.4221, 0.2588, 0.0405], ["O", "2i", 0.4328, 0.323, 0.3285]]}}, "values": {"formation_energy_eV_per_atom": -1.936, "energy_above_hull_meV_per_atom": 0, "band_gap_eV": 3.97, "gap_is_direct": false, "least_direct_gap_eV": 4.02, "density_g_per_cm3": 6.2, "volume_Å3_per_atom": 14.07, "magnetic_order_without_4f_moments": "none", "formation_energy_with_spin_orbit_eV_per_atom": -1.924, "band_gap_with_spin_orbit_eV": 3.94, "least_direct_gap_with_spin_orbit_eV": 3.99, "dimensions_of_bonding": 3, "is_polar": false, "nearest_neighbours_Å": {"S–O": 1.47, "Te–O": 1.84, "Tm–O": 2.12}, "neighbours": {"Tm1": "9 O at 2.26 to 2.70 Å", "Tm2": "7 O at 2.12 to 2.41 Å [distorted TmO₇ pentagonal bipyramid]", "Te1, Te2 and Te4": "4 O (3 at 1.84 to 2.04 and 1 at 2.29 to 2.45 Å)", "Te3": "3 O (1 at 1.86, 1 at 1.88 and 1 at 1.92 Å) [TeO₃ trigonal pyramid]", "S": "4 O (1 at 1.47, 1 at 1.48 and 2 at 1.49 Å)", "O1": "1 Te at 1.90 Å and 3 Tm (1 at 2.31, 1 at 2.41 and 1 at 2.70 Å)", "O2 and O3": "1 S at 1.48 to 1.49 Å and 1 Tm at 2.26 to 2.43 Å", "O4": "2 Te at 1.90 and 2.42 Å and 2 Tm at 2.38 and 2.42 Å", "O5 and O8": "1 S at 1.47 to 1.49 Å", "O6": "1 Te at 1.84 Å and 1 Tm at 2.12 Å", "O7, O10 and O12": "1 Te at 1.87 Å and 2 Tm at 2.22 to 2.45 Å", "O9 and O14": "2 Te (1 at 1.86 to 1.88 and 1 at 2.29 to 2.45 Å) and 1 Tm at 2.31 to 2.39 Å", "O11 and O13": "2 Te at 1.92 to 2.04 Å (131 to 133° apart)"}, "shortest_distances_of_other_pairs_Å": {"Tm–Tm": 3.64}, "lowest_mixture_of_other_formulas": [{"formula": "Tm2Te5O13", "space_group": "P-1", "share_of_atoms": 0.476, "formation_energy_eV_per_atom": -1.881, "structure_is_from": "the Materials Project"}, {"formula": "Tm4(Te4O10)(SO4)4", "space_group": "P-1", "share_of_atoms": 0.452, "formation_energy_eV_per_atom": -2.128}, {"formula": "TeO2", "space_group": "P4_32_12", "share_of_atoms": 0.071, "formation_energy_eV_per_atom": -1.056, "structure_is_from": "the Materials Project"}], "energy_above_that_mixture_meV_per_atom": -2}, "measured": ["Measured at 100 K: a = 6.769 Å, b = 9.296 Å, c = 9.811 Å, α = 89.93°, β = 72.50° and γ = 88.38° (Lin et al., Inorganic Chemistry, 2014; COD 4340768). The relaxed volume is 0.4% larger. In the measured cell, the relaxed fractional coordinates put every atom within 0.08 Å of its measured place.", "Measured: volume 14.01 Å³/atom (100 K, diffraction)."], "notes_on_the_results": {"notes": ["Through its 9 O, Tm1 shares faces with 1 Tm and 1 Te, edges with 2 Tm and 1 Te, and corners with 1 Tm, 4 Te and 2 S. Through its 7 O, Tm2 shares a face with 1 Tm, edges with 1 Tm and 2 Te, and corners with 1 Tm and 5 Te. Through its 3 to 4 O, each Te shares a face with 0 to 1 Tm, an edge with 0 to 1 Tm, and corners with 2 to 3 Tm and 2 to 3 Te (Te–O–Te 124 to 133°). Through its 4 O, S shares corners with 2 Tm.", "The formation energy is relative to hcp Tm (taken without spin, though weak 5d moments would lower that metal by about 25 meV per atom in r²SCAN with 4f frozen), trigonal Te, orthorhombic S₈ and O₂ molecules.", "The relaxed crystal is itself among the listed phases, and the Materials Project or the COD lists a sample in its space group.", "No moments survive from a start with parallel spins.", "The band gap is indirect, from a point near k = (−0.06, 0.35, 0.36) to a point near k = (0.43, −0.21, 0.68). The least direct gap lies at a point near k = (0.41, −0.23, 0.65). Here k is in the reciprocal axes of the conventional cell.", "In VASP's r²SCAN, the gap with spin–orbit coupling is 3.92 eV, against 3.96 eV without it."]}, "run_times": {"relaxation_and_ground_state": ["The learned potential PET-OMat, first guess at the structure, which DFT may not use (42 atoms): 16 s on 4 vCPUs (AMD EPYC).", "Our DFT code, r²SCAN single point, 2 runs (42 atoms): 25 s (20 k-points, spin-polarised) and 32 s (72 k-points) on 16 vCPUs (AMD EPYC).", "Our DFT code, r²SCAN relaxation (42 atoms, 20 k-points, 10 steps): 43 s on 16 vCPUs (AMD EPYC).", "Our DFT code, r²SCAN single point with band energies, 3 runs (42 atoms, 20 k-points): from 26 s (bands at 45 k-points) to 43 s (bands at 78 k-points) on 16 vCPUs (AMD EPYC), summing to 1.8 min."]}}